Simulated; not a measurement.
{"formula": "Rb2KScF6", "space_group": "P2_1/c", "property": "band gap", "method": {"name": "HSE06, without phonons or spin–orbit coupling, but for the values that name the coupling", "program": "dft"}, "notes": ["Coordinates of k are in the reciprocal axes of the conventional cell."], "structure": {"cell": {"a": 6.345, "b": 6.39, "c": 10.987, "beta": 125.09}, "sites": [["Rb", "4e", 0.2567, 0.0318, 0.7501], ["K", "2a", 0, 0, 0], ["Sc", "2d", 0.5, 0, 0.5], ["F", "4e", 0.2155, 0.0193, 0.2808], ["F", "4e", 0.2785, 0.6863, 0.0318], ["F", "4e", 0.355, 0.2457, 0.0375]], "relaxed_in": "r²SCAN", "starting_structure": "a measured one from the Crystallography Open Database"}, "values": {"band_gap_eV": 8.9, "gap_type": "indirect, but nearly direct", "valence_top_at": "zone-boundary point k = (0, 0.5, 0.5)", "conduction_bottom_at": "Γ", "least_direct_gap_eV": 8.91, "least_direct_gap_at": "Γ", "band_gap_with_spin_orbit_eV": 8.9}, "ground_state": {"method": "r²SCAN", "program": "dft", "energy_above_hull_meV_per_atom": 0, "band_gap_eV": 7.61, "magnetic_order": "none"}, "notes_on_the_results": {"notes": ["Spin–orbit coupling doesn't change the gap in r²SCAN on this structure, and so is taken not to change HSE06's."], "on_the_method": {"known_error": "In our tests on 19 halides to which it gave over 6 eV, HSE06 was 2 eV narrower than the measured gap on average."}}, "run_times": {"this_property": ["HSE06 single point with band energies (20 atoms, 18 k-points, bands at 7 k-points): 39 s on 16 vCPUs (AMD EPYC).", "r²SCAN+SOC single point with band energies (20 atoms, 24 k-points, with a search for the band edges over many further k-points): 20 s on 16 vCPUs (AMD EPYC).", "Together these used 16 vCPU-minutes.", "Of these, the runs added for a study of the band edges with spin–orbit coupling (methods run: r²SCAN+SOC) used 5.3 vCPU-minutes.", "A calculation may also rest on runs that weren't added for it."]}}